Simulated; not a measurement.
{"formula": "Co2PdSe4", "space_group": "C2/m", "property": "band gap", "method": {"name": "HSE06, without phonons or spin–orbit coupling", "program": "dft", "known_error": "In our tests HSE06 closed several narrow gaps, of up to 0.3 eV, and an optical one of 0.75 eV. A zero can also be false where the real crystal has a lower symmetry."}, "notes": ["The calculation keeps the crystal's symmetry, so it could miss a gap that needs orbitals or charges to order, or atoms to pair."], "caution": "The crystal's structure or ground state is in some doubt; see the notes after the results.", "values": {"band_gap_eV": 0.0}, "structure": {"cell": {"a": 12.763, "b": 3.562, "c": 6.139, "beta": 117.26}, "sites": [["Co", "4i", 0.2594, 0, 0.2766], ["Pd", "2a", 0, 0, 0], ["Se", "4i", 0.1347, 0, 0.469], ["Se", "4i", 0.3525, 0, 0.0116]], "relaxed_in": "r²SCAN", "starting_structure": "a calculated one from the Alexandria database"}, "ground_state": {"method": "r²SCAN", "program": "dft", "energy_above_hull_meV_per_atom": 52, "band_gap_eV": 0.0, "magnetic_order": "none"}, "notes_on_the_results": {"notes": ["The remaining notes are on the crystal's structure and ground state.", "Another structure of this formula, one from Alexandria in space group Fd-3m, lies 44 meV per atom below the crystal."]}, "run_times": {"this_property": ["HSE06 single point with band energies (7 atoms, 135 k-points, bands at 16 k-points): 34 s on 16 vCPUs (AMD EPYC).", "HSE06 single point (7 atoms, 135 k-points): 19 s on 16 vCPUs (AMD EPYC).", "Together these used 14 vCPU-minutes."]}}